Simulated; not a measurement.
{"material": "amorphous Ge₂₅Si₂₅Te₅₀", "nominal_atomic_percent": {"Ge": 25.0, "Si": 25.0, "Te": 50.0}, "how_its_cells_were_made": "A learned potential (a NEP) cooled 6 melts of about 100 atoms (starting temperature 1200 K) at 0.7 K/ps, under 0.3 GPa, and another, PET-MAD, annealed them. VASP, in r²SCAN+rVV10 without spin, then relaxed each glass's atoms and volume at 0 K. The melts were cooled under a load, which was chosen to bring six trial glasses near their measured densities. So fast a quench leaves more disorder than a real glass has, and the composition may really crystallise or unmix.", "cell": "Number 6 of 6. One cell's values scatter about the glass's.", "atoms_in_the_cell": {"Ge": 25, "Si": 25, "Te": 50}, "structure": {"method": "A learned potential's quench, last relaxed in r²SCAN+rVV10 by our DFT code.", "cubic_cell_side_angstrom": 14.611, "positions_angstrom": {"Ge": [[5.7, 4.51, 6.8], [7.49, 1.66, 1.46], [11.72, 10.32, 9.98], [10.11, 2.36, 13.01], [10.61, 9.39, 3.95], [6.28, 7.96, 14.52], [5.08, 4.67, 9.21], [10.87, 5.55, 4.11], [7.97, 11.2, 4.75], [12.68, 1.48, 7.41], [6.46, 4.1, 12.86], [3.58, 1.18, 9.69], [12.32, 14.02, 2.54], [0.24, 8.17, 9.99], [11.37, 1.72, 2.34], [9.56, 13.71, 14.22], [12.03, 10.35, 14.4], [8.91, 12.14, 10.63], [12.34, 4.44, 10.74], [5.8, 6.47, 12.46], [1.97, 14.06, 8.53], [0.7, 1.9, 1.64], [2.93, 1.78, 2.71], [13.8, 3.28, 8.96], [10.6, 8.05, 13.25]], "Si": [[5.79, 1.02, 5.24], [4.73, 11.09, 12.13], [8.13, 9.98, 11.31], [14.11, 8.61, 2.1], [14.41, 13.61, 5.61], [3.8, 0.14, 11.96], [2.9, 14.18, 6.26], [9.87, 2.29, 4.14], [10.91, 0.79, 11.32], [7.0, 0.16, 3.37], [5.68, 2.68, 0.13], [8.82, 4.26, 12.49], [0.91, 6.48, 3.8], [1.52, 6.53, 8.76], [13.32, 3.21, 1.94], [10.46, 13.25, 12.05], [3.87, 1.33, 13.99], [5.66, 13.27, 12.06], [12.31, 3.19, 12.81], [2.88, 5.16, 10.12], [9.73, 1.32, 0.52], [6.67, 8.01, 5.1], [3.49, 1.5, 5.02], [2.59, 11.35, 11.19], [2.9, 6.17, 5.1]], "Te": [[9.27, 5.92, 14.31], [4.4, 3.87, 2.0], [10.33, 1.21, 8.97], [7.1, 13.86, 10.07], [9.95, 8.32, 10.46], [10.65, 12.17, 1.44], [8.32, 9.7, 13.83], [9.73, 4.85, 10.17], [4.43, 9.96, 14.34], [0.01, 8.71, 4.58], [13.27, 6.79, 11.59], [1.84, 12.38, 4.83], [13.38, 1.02, 12.03], [10.63, 7.52, 5.98], [9.18, 14.52, 4.66], [8.05, 8.9, 3.11], [6.12, 10.02, 6.4], [5.89, 2.67, 10.69], [14.53, 1.41, 5.04], [7.05, 2.3, 7.01], [0.94, 9.61, 12.05], [1.72, 2.67, 13.93], [11.69, 7.88, 1.83], [1.74, 13.32, 12.47], [3.09, 3.77, 6.24], [5.3, 13.57, 6.68], [10.2, 11.72, 8.42], [8.01, 3.67, 3.15], [5.85, 9.77, 10.32], [6.91, 13.51, 14.29], [12.39, 12.47, 4.68], [4.73, 7.12, 3.65], [6.71, 6.49, 9.98], [7.99, 6.12, 6.16], [12.66, 11.97, 12.04], [3.18, 6.47, 12.23], [13.3, 4.73, 14.53], [3.77, 14.33, 1.36], [1.52, 2.98, 10.43], [14.25, 5.48, 7.5], [13.96, 13.64, 8.17], [1.31, 6.96, 1.37], [14.54, 14.07, 1.21], [14.5, 10.69, 0.81], [6.31, 12.38, 3.03], [13.48, 9.55, 8.27], [3.02, 7.74, 7.09], [2.72, 11.51, 8.69], [10.74, 3.62, 6.09], [13.65, 4.66, 4.07]]}}, "density": {"method": "The volume that VASP's r²SCAN+rVV10 gave after the learned potential's quench.", "known_error": "It was about 4% under the measured density in 32 chalcogenide glasses and films.", "g_per_cm3": 4.74}, "thermal_conductivity": {"method": "Calculated by the harmonic theory of Allen and Feldman, in r²SCAN+rVV10 without spin, by our plane-wave PAW DFT code. That relaxed the cell's atoms again at its volume, to 0.003 eV/Å, and found its force constants by perturbation theory, at 300 eV and Γ. They were interpolated to 4×4×4 wavevectors. The long-ranged forces of the Born charges are left out in this cell, where the filled and empty levels at that k-point, which may be a defect's, lie within 0.5 eV, and the levels there are smeared by 0.05 eV. A mode's diffusivity sums its couplings to the others by the heat flux, and we gave that sum's delta function a Gaussian's standard deviation of 0.39 meV, which is four spacings of the lower half of the modes. The modes have Bose–Einstein statistics, and the structure is frozen at every temperature. Anharmonicity, the long free paths of sound waves, any electrons' heat and a film's interfaces are left out.", "known_error": "It usually reads low, and it failed its check on changes. For about 35 chalcogenide glasses and films at room temperature, it gave a median of about 0.75 of the measured value, and 0.6 to 1.15 for eight in ten. Most bulk selenides read about 0.7, as did Ge₂Sb₂Te₅, the best-measured film, while one laboratory's films and two Te-rich glasses mostly read high. It followed the changes among bulk Ge–Ga–Se glasses, but among like tellurides it did worse than assuming none. Other temperatures are unchecked, and many such glasses soften or crystallise below 600 K.", "at_300_k_w_per_m_k": 0.146, "along_x_y_and_z_at_300_k_w_per_m_k": [0.162, 0.15, 0.125], "by_temperature_w_per_m_k": {"100 K": 0.133, "150 K": 0.141, "200 K": 0.144, "250 K": 0.145, "300 K": 0.146, "400 K": 0.147, "500 K": 0.147, "600 K": 0.148}}, "run_times": ["r²SCAN+rVV10 relaxation, perturbation theory and Allen–Feldman sums in our DFT code (100 atoms): 921 s on 16 vCPUs (AMD EPYC)."]}